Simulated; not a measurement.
{"formula": "Na2CrMoO4", "space_group": "P2/m", "property": "relaxed structure and formation energy", "method": {"name": "r²SCAN+U (U = 1 eV on Cr and 2.7 eV on Mo)", "program": "our DFT code", "known_error": "On oxides and halides with a U in our tests, it missed measured formation enthalpies by 0.03 eV per atom and volumes by 1% on average. Its competing phases and elements may have used any of our builds. Put on one zero, their energies agreed within 0.13 meV per atom in nine of ten, but about one magnetic run in fifty ended in another state."}, "notes": ["A learned potential took the relaxation's first steps, and DFT finished it. No distortion of lower symmetry was looked for, except any that an order of spins or orbitals brings, so the crystal may be unstable against one.", "The hull is built from a list of measured and predicted phases of these elements, in the same method. Most of those were relaxed by a learned potential and then loosely by DFT, which in a few left the potential's cell as it was.", "The energies of the metals with a U, and of O₂, F₂ and Cl₂, each have a shift that is fitted to measured formation enthalpies.", "A label such as Na1 counts that element's sites, in the structure's order.", "The formation energy is relative to bcc Na, Cr's fitted energy, Mo's fitted energy and O₂'s fitted energy.", "Our list of phases has no other structure of this formula, so none was compared.", "In r²SCAN+U, our DFT code puts Mo₂O₃, of which our lists have no measured sample, 0.2 eV per Mo below a mixture of Mo and MoO₂, with the metal at its fitted energy. VASP, whose U acts on other orbitals, puts it 0.1 eV above. So the energy of a reaction in which trivalent Mo changes its valence is unsure by a few tenths of an eV per Mo, which can bear on the energy above the hull.", "Its gap is called direct or indirect in the zone of the magnetic cell, which is twice as large as the crystal's primitive cell and folds its bands.", "The gap in r²SCAN+U may be too narrow, but a U on Mo or W can also open a gap in a crystal that is really a metal.", "r²SCAN+U can choose the wrong magnetic order, or give one to a crystal that really has none."], "caution": "Some of these results are doubtful; see the notes after them.", "values": {"formation_energy_eV_per_atom": -2.115, "energy_above_hull_meV_per_atom": 13, "band_gap_eV": 2.73, "gap_is_direct": false, "least_direct_gap_eV": 2.88, "density_g_per_cm3": 4.89, "volume_Å3_per_atom": 10.96, "magnetic_order": "antiferromagnetic", "kind_of_order_is_decided_in_this_method": true, "net_moment_μB_per_formula_unit": 0.0, "dimensions_of_bonding": 3, "is_polar": false, "nearest_neighbours_Å": {"Cr–O": 2.03, "Mo–O": 2.14, "Na–O": 2.32}, "neighbours": {"Na1": "6 O (4 at 2.32 and 2 at 2.35 Å) [NaO₆ octahedron, angles 79 to 101°]", "Na2": "6 O (4 at 2.42 and 2 at 2.44 Å) [NaO₆ octahedron, angles 78 to 102°]", "Cr": "6 O (2 at 2.03 and 4 at 2.04 Å) [CrO₆ octahedron, angles 84 to 96°]", "Mo": "6 O at 2.14 Å [MoO₆ octahedron, angles 82 to 98°]", "O1": "2 Cr at 2.04 Å, 1 Mo at 2.14 Å and 3 Na (1 at 2.35 and 2 at 2.42 Å)", "O2": "1 Cr at 2.03 Å, 2 Mo at 2.14 Å and 3 Na (2 at 2.32 and 1 at 2.44 Å)"}, "shortest_distances_of_other_pairs_Å": {"Na–Na": 3.04, "Cr–Cr": 3.04, "Mo–Mo": 3.04, "Cr–Mo": 3.1, "Na–Cr": 3.2, "Na–Mo": 3.2}, "lowest_mixture_of_other_formulas": [{"formula": "NaCrO2", "space_group": "R-3m", "share_of_atoms": 0.5, "formation_energy_eV_per_atom": -2.273, "structure_is_from": "the Materials Project"}, {"formula": "NaMoO2", "space_group": "R-3m", "share_of_atoms": 0.5, "formation_energy_eV_per_atom": -1.982, "structure_is_from": "the Materials Project"}], "energy_above_that_mixture_meV_per_atom": 13}, "structure": {"cell": {"a": 5.397, "b": 3.039, "c": 5.622, "beta": 108.11}, "sites": [["Na", "1a", 0, 0, 0], ["Na", "1e", 0.5, 0.5, 0], ["Cr", "1f", 0, 0.5, 0.5], ["Mo", "1g", 0.5, 0, 0.5], ["O", "2m", 0.2213, 0, 0.7004], ["O", "2n", 0.2457, 0.5, 0.2908]], "relaxed_in": "r²SCAN+U (U = 1 eV on Cr and 2.7 eV on Mo)", "before_relaxation": {"source": "a calculated one from the Alexandria database", "space_group": "P2/m", "cell": {"a": 5.496, "b": 3.166, "c": 5.684, "beta": 108.66}, "sites": [["Na", "1a", 0, 0, 0], ["Na", "1e", 0.5, 0.5, 0], ["Cr", "1f", 0, 0.5, 0.5], ["Mo", "1g", 0.5, 0, 0.5], ["O", "2m", 0.2207, 0, 0.6991], ["O", "2n", 0.2505, 0.5, 0.2957]]}}, "notes_on_the_results": {"notes": ["Through its 6 O, Na1 shares edges with 6 Na, 4 Cr and 2 Mo, and corners with 6 Mo. Through its 6 O, Na2 shares edges with 6 Na, 2 Cr and 4 Mo, and corners with 6 Cr. Through its 6 O, Cr shares edges with 6 Na, 2 Cr and 4 Mo, and corners with 6 Na. Through its 6 O, Mo shares edges with 6 Na, 4 Cr and 2 Mo, and corners with 6 Na.", "In its magnetic order, a distortion shifts atoms by up to 0.03 Å, which is averaged out in the structure that is given.", "Occupations of the d shells' natural orbitals, out of 1 for each spin, with U = 1 eV on Cr and 2.7 eV on Mo: Cr, majority 0.99 × 3, 0.31, 0.30 and minority 0.24, 0.23, 0.09 × 3; Mo, majority 0.98 × 2, 0.97, 0.31 × 2 and minority 0.27, 0.26, 0.14, 0.12, 0.11.", "A U works against bonds between atoms of Mo or W, and favours moments in their place. In our tests the U stretched the Mo–Mo pairs of four halides 0.6 to 0.7 Å beyond their measured lengths, which r²SCAN alone missed by 0.2 to 0.3. It stretched two other crystals' by 0.2, and left several as they were. In this crystal, atoms of Mo or W have moments, and their polyhedra share edges or faces. Not all such neighbours really bond. But if these do, their moments, their couplings and the gap may be false, and a form with shorter bonds may be more stable. An oxide may also seem much more stable than it is: of 36 with such moments, the U lowered the energy above the hull in 28, and by over 100 meV per atom in 11."]}, "run_times": {"relaxation_and_ground_state": ["The learned potential PET-OMat, first guess at the structure, which DFT may not use (8 atoms): 8 s on 4 vCPUs (AMD EPYC).", "Our DFT code, r²SCAN+U single point, 20 runs: from 7 s (8 atoms, 72 k-points, light settings) to 40 s (8 atoms, 420 k-points, spin-polarised) on 4 vCPUs (Intel Xeon), summing to 5.0 min.", "Our DFT code, r²SCAN+U single point, 6 runs (spin-polarised): from 8 s (32 atoms, 20 k-points, light settings) to 2.0 min (32 atoms, 120 k-points) on 16 vCPUs, summing to 3.1 min.", "Our DFT code, r²SCAN+U relaxation (8 atoms, 96 k-points, spin-polarised, 6 steps): 32 s on 4 vCPUs (Intel Xeon).", "Our DFT code, r²SCAN+U relaxation, 2 runs (spin-polarised, 6 steps): 15 s (16 atoms, 60 k-points) and 48 s (32 atoms, 30 k-points) on 16 vCPUs (Intel Xeon).", "Our DFT code, r²SCAN+U single point with band energies, 3 runs (16 atoms, 240 k-points, spin-polarised): from 26 s (bands at 27 k-points) to 57 s (bands at 117 k-points) on 16 vCPUs (Intel Xeon), summing to 1.9 min.", "Together these used 2.0 vCPU-hours."]}}